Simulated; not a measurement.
{"formula": "CrRh5As", "space_group": "P4/mmm", "property": "electric field gradients and quadrupole couplings", "method": {"name": "r²SCAN", "program": "dft", "known_error": "In our tests on 74 crystals, none a known magnet or with a U, 83 quadrupole couplings lay typically 10% from the measured ones, but small ones can be far off, and in four salts with nearly degenerate d orbitals Fe's Mössbauer splittings were mostly 1.6 to 3 times too large."}, "notes": ["The gradients are for atoms at rest. Vzz is the tensor's principal value of largest size. A coupling is the size of eQVzz/h, for the isotope's tabulated quadrupole moment Q (Stone, IAEA, INDC(NDS)-0833, 2021). A site's number counts its element's sites in the structure's order.", "The gradients are those of the magnetic state, whose order, uneven filling of the orbitals or slight distortion can give a site a gradient or an asymmetry that the structure's symmetry forbids. Where it makes a site's atoms differ, the largest is given. An NQR line leaves out the hyperfine field of that order, which would split it.", "The remaining notes are on the crystal's structure and ground state.", "r²SCAN puts the magnetic metals Cr, Fe and Co too low in energy beside many of their compounds, so one that has been made can seem unstable, most of all where that element is among its competing phases.", "r²SCAN can give a metal moments that are too large, or that the real one lacks, and can choose the wrong order."], "caution": "Some of these results are doubtful; see the notes after them.", "structure": {"cell": {"a": 3.869, "c": 6.726}, "sites": [["Cr", "1a", 0, 0, 0], ["Rh", "1c", 0.5, 0.5, 0], ["Rh", "4i", 0, 0.5, 0.2721], ["As", "1d", 0.5, 0.5, 0.5]], "relaxed_in": "r²SCAN", "starting_structure": "a calculated one from the Open Quantum Materials Database"}, "values": {"sites": {"Cr": {"Vzz_1e21_V_per_m2": -1.56, "asymmetry": 0.0, "isotope": "53Cr", "quadrupole_coupling_size_MHz": 5.65, "highest_NQR_line_MHz": 2.82}, "Rh1": {"Vzz_1e21_V_per_m2": -6.9, "asymmetry": 0.0}, "Rh2": {"Vzz_1e21_V_per_m2": -1.08, "asymmetry": 0.18}, "As": {"Vzz_1e21_V_per_m2": 3.31, "asymmetry": 0.0, "Vzz_axis": "along c", "isotope": "75As", "quadrupole_coupling_size_MHz": 24.9, "highest_NQR_line_MHz": 12.4}}}, "ground_state": {"method": "r²SCAN", "program": "dft", "energy_above_hull_meV_per_atom": 94, "magnetic_order": "antiferromagnetic"}, "notes_on_the_results": {"notes": ["By Löwdin's projections, As's p orbital along the axis of Vzz holds 1.13 electrons, and the two across it 1.20 each on average. These counts move charge from anions to cations, so they compare only between sites with like neighbours, and to about 0.03 electron. In our tests an imbalance of under 0.2 electron followed the gradient poorly.", "At Cr, Rh1 and Rh2, a coarser mesh of k-points may change the gradient by up to a quarter, or by 0.04 × 10²¹ V/m² where it is small."]}, "run_times": {"this_property": ["r²SCAN single point with electric field gradients, 2 runs (14 atoms, spin-polarised): 35 s (512 k-points) and 45 s (972 k-points) on 16 vCPUs (Intel Xeon).", "r²SCAN single point (14 atoms, 512 k-points, spin-polarised): 35 s on 16 vCPUs (Intel Xeon).", "Together these used 31 vCPU-minutes."]}}